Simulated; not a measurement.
{"formula": "Ag2CuPS4", "space_group": "I-4", "property": "Seebeck coefficient against doping and temperature", "of": {"carriers": "holes"}, "method": {"name": "Boltzmann equation at a constant relaxation time, on HSE06's bands with spin–orbit coupling, as our own script fitted them to its levels and r²SCAN's", "program": "The DFT code and BoltzTraP2 26.3.1"}, "notes": ["BoltzTraP2 interpolated the bands from 320 k-points that symmetry leaves distinct, and misses further points near the edges by about 1 meV.", "Each mass is that of one parabolic band with as many holes and the same conductivity or Seebeck coefficient.", "The values without an axis are for grains of all orientations side by side.", "While one sign of carrier conducts, the coefficient depends on how the relaxation time changes with energy, and not on its length. The second set of values has scattering in proportion to the density of states, which in doped crystals missed measurements by more, nearly always falling short, and sometimes had the wrong sign.", "Doping only moves the Fermi level in the static crystal's bands, which is crude at 10²¹ per cm³. Phonon drag and polarons are left out, and whether the crystal can be so doped or so heated isn't calculated.", "The remaining notes are on the crystal's structure and ground state.", "r²SCAN puts Cu's and Ag's filled d levels too high, so such a compound's gap is typically 0.6 to 1.1 eV too narrow, and can close."], "caution": "Some of these results are doubtful; see the notes after them.", "structure": {"cell": {"a": 5.645, "c": 10.004}, "sites": [["Ag", "2a", 0, 0, 0], ["Ag", "2c", 0, 0.5, 0.25], ["Cu", "2b", 0, 0, 0.5], ["P", "2d", 0, 0.5, 0.75], ["S", "8g", 0.1927, 0.27, 0.6307]], "relaxed_in": "r²SCAN", "starting_structure": "a calculated one from the Alexandria database"}, "values": {"net_doping_per_cm3": [1e+18, 1e+19, 1e+20, 1e+21], "seebeck_coefficient_microvolt_per_K": {"300 K": [624, 428, 248, 124], "600 K": [764, 566, 370, 191], "900 K": [816, 618, 420, 227]}, "seebeck_coefficient_with_scattering_by_density_of_states_microvolt_per_K": {"300 K": [507, 311, 133, 23], "600 K": [646, 448, 255, 98], "900 K": [730, 532, 336, 160]}, "seebeck_coefficient_by_axis_microvolt_per_K": {"a": {"300 K": [627, 430, 250, 126], "600 K": [765, 566, 371, 191], "900 K": [814, 616, 418, 225]}, "c": {"300 K": [618, 421, 240, 116], "600 K": [760, 562, 368, 192], "900 K": [821, 623, 426, 235]}}, "conductivity_over_relaxation_time_1e18_per_ohm_m_s": {"300 K": [0.028, 0.28, 2.6, 21], "600 K": [0.019, 0.19, 1.9, 17], "900 K": [0.015, 0.15, 1.5, 14]}, "conductivity_over_relaxation_time_by_axis_1e18_per_ohm_m_s": {"a": {"300 K": [0.031, 0.31, 3.0, 24], "600 K": [0.022, 0.22, 2.2, 19], "900 K": [0.017, 0.17, 1.7, 16]}, "c": {"300 K": [0.021, 0.2, 1.9, 14], "600 K": [0.014, 0.14, 1.3, 12], "900 K": [0.011, 0.11, 1.1, 9.8]}}, "fermi_level_below_the_valence_band_top_eV": {"300 K": [-0.11, -0.05, 0.01, 0.11], "600 K": [-0.31, -0.19, -0.07, 0.06], "900 K": [-0.54, -0.36, -0.18, 0.01]}, "conductivity_mass_in_electron_masses": {"300 K": [1.0, 1.0, 1.1, 1.4], "600 K": [1.5, 1.5, 1.5, 1.7], "900 K": [1.9, 1.9, 1.9, 2.0]}, "seebeck_mass_in_electron_masses": {"300 K": [2.8, 2.8, 3.1, 4.7], "600 K": [4.1, 4.1, 4.1, 4.4], "900 K": [4.1, 4.1, 4.1, 4.0]}, "highest_power_factor_over_relaxation_time_1e10_W_per_m_K2_s": {"300 K": 32, "600 K": 61, "900 K": 71}, "doping_at_that_power_factor_per_cm3": {"300 K": 1e+21, "600 K": 1e+21, "900 K": 1e+21}, "seebeck_coefficient_at_that_power_factor_microvolt_per_K": {"300 K": 124, "600 K": 191, "900 K": 227}, "gap_of_these_bands_eV": 2.32}, "ground_state": {"method": "r²SCAN", "program": "dft", "energy_above_hull_meV_per_atom": 7, "magnetic_order": "none"}, "notes_on_the_results": {"notes": ["The bands are r²SCAN's, corrected by a fit to HSE06's own levels at 49 k-points. Near the edges the fit misses a point that is left out of it by about 6 meV, on average.", "The bands have a gap of 2.32 eV, against a gap of 1.49 eV in r²SCAN with spin–orbit coupling.", "Within 0.3 eV of their top, the valence bands have maxima at a point near k = (0.6, 0.01, 0) (4 valleys, with one spin), at a point near k = (0.6, 0.01, 0) (4 valleys, with one spin, 0.03 eV lower), at a point near k = (0.44, 0.53, 0) (4 valleys, with one spin, 0.07 eV lower), at the zone-boundary point k = (0.5, 0.5, 0) (2 valleys, 0.14 eV lower) and further off at other points. Here k is in the reciprocal axes of the conventional cell. Valleys with a barrier of under 15 meV between them count as one. Where the coupling parts the spins, a valley that is named for a point may lie beside it.", "The highest power factor is sought among the dopings of 10¹⁷ to 10²¹ per cm³ that give the coefficient the carriers' own sign, and leave the Fermi level within 0.5 eV of the gap. At 300, 600 and 900 K it is still rising at one of those limits."], "on_the_method": {"known_error": "In our only tests with gaps over 1 eV in r²SCAN, on three oxides and TiCoSb, whose gaps reach 2.2 eV, it fell short of all 14 measured coefficients, typically by a third."}}, "run_times": {"this_property": ["r²SCAN+SOC single point with band energies, 5 runs (8 atoms, 4×4×4 k-mesh): from 9 s (bands at 17 k-points) to 34 s (bands at 105 k-points) on 16 vCPUs (AMD EPYC), summing to 1.9 min.", "r²SCAN+SOC single point with band energies, 2 runs (8 atoms, 4×4×4 k-mesh): 18 s (bands at 6 k-points) and 18 s (bands at 4 k-points) on 4 vCPUs (AMD EPYC).", "Gaussian-process model of a hybrid's correction to the bands, 3 runs: 2 s each on 4 vCPUs (AMD EPYC), summing to 6 s.", "HSE06+SOC single point with band energies, 2 runs (8 atoms, 3×3×3 k-mesh, light settings): 1.9 min (bands at 19 k-points) and 3.2 min (bands at 24 k-points) on 16 vCPUs (AMD EPYC).", "BoltzTraP2, band interpolation and Boltzmann transport (8 atoms, 12 bands, 320 irreducible k-points): 5 s on 4 vCPUs (AMD EPYC).", "BoltzTraP2, band interpolation and search for valleys (8 atoms, 12 bands, 320 irreducible k-points): 3 s on 4 vCPUs (AMD EPYC).", "Together these used 1.9 vCPU-hours."]}}